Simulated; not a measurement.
{"formula": "NbGe2", "space_group": "I4/mmm", "property": "relaxed structure and formation energy", "method": {"name": "r²SCAN", "program": "dft", "known_error": "On alloys and other crystals with few anions or none in our tests, it missed measured formation enthalpies by 0.05 eV per atom and volumes by 1.5% on average. Its competing phases and elements may have used any of our builds. Put on one zero, their energies agreed within 0.13 meV per atom in nine of ten, but about one magnetic run in fifty ended in another state."}, "notes": ["A learned potential took the relaxation's first steps, and DFT finished it. No distortion of lower symmetry was looked for, except any that an order of spins or orbitals brings, so the crystal may be unstable against one.", "The hull is built from a list of measured and predicted phases of these elements, in the same method. Most of those were relaxed by a learned potential and then loosely by DFT, which in a few left the potential's cell as it was.", "In our tests the cohesive energies of 22 transition metals missed by 0.4 eV per atom on average, and a compound carries its elements' errors in proportion.", "The states at the Fermi level are averaged over about 0.1 eV.", "The formation energy is relative to bcc Nb and diamond Ge."], "values": {"formation_energy_eV_per_atom": -0.244, "energy_above_hull_meV_per_atom": 85, "cohesive_energy_eV_per_atom": 4.97, "band_gap_eV": 0.0, "states_at_fermi_level_per_eV_per_atom": 0.29, "unenhanced_sommerfeld_coefficient_mJ_per_K2_per_mol_of_atoms": 0.68, "density_g_per_cm3": 8.11, "volume_Å3_per_atom": 16.26, "magnetic_order": "none", "dimensions_of_bonding": 3, "is_polar": false, "nearest_neighbours_Å": {"Nb–Ge": 2.77}, "neighbours": {"Nb": "10 Ge (8 at 2.77 and 2 at 2.86 Å) and 4 Nb at 3.39 Å", "Ge": "5 Nb (4 at 2.77 and 1 at 2.86 Å) and 5 Ge (1 at 2.78 and 4 at 2.81 Å)"}, "lowest_mixture_of_other_formulas": [{"formula": "Nb5Ge3", "space_group": "I4/mcm", "share_of_atoms": 0.533, "formation_energy_eV_per_atom": -0.555, "structure_is_from": "Alexandria"}, {"formula": "Ge", "share_of_atoms": 0.467}], "energy_above_that_mixture_meV_per_atom": 52}, "measured": ["Measured on NbGe2 (P6222): Sommerfeld coefficient 2.45 mJ/(K² mol of atoms) (by heat capacity, on a single crystal).", "Measured on NbGe2 (P6222): band gap 0 eV (a metal, no gap).", "Measured on NbGe2 (phase not stated): band gap 0 eV (metallic, no gap).", "Measured on NbGe2 (CrSi2 type, P6222): band gap 0 eV (metallic, no gap).", "Measured on NbGe2 (CrSi2 type, P6222): density 8.2 g/cm³ (x-ray density).", "Measured on NbGe2 (CrSi2 type, P6222): density 8.295 g/cm³ (X-ray density).", "Measured on NbGe2 (hexagonal, P6222): formation enthalpy -87.1 kJ/mol (298 K, derived from disproportionation temperature and thermodynamic data).", "Measured on NbGe2 (hexagonal, P6222): formation enthalpy -87.1 kJ/mol, or -0.301 eV/atom (298 K, derived from disproportionation temperature and thermodynamic data).", "Measured on NbGe2 (P6222): formation enthalpy -20.8 kcal/mol (298 K)."], "structure": {"cell": {"a": 3.387, "c": 8.507}, "sites": [["Nb", "2a", 0, 0, 0], ["Ge", "4e", 0, 0, 0.3363]], "relaxed_in": "r²SCAN", "before_relaxation": {"source": "a calculated one from the Alexandria database", "space_group": "I4/mmm", "cell": {"a": 3.408, "c": 8.579}, "sites": [["Nb", "2a", 0, 0, 0], ["Ge", "4e", 0, 0, 0.3364]]}}, "notes_on_the_results": {"notes": ["The crystal lies 85 meV per atom above another structure of this formula, one from the Materials Project in space group P6_222. That structure has a formation energy of −0.329 eV per atom and 16.2 Å³ per atom, and is listed with 9 atoms in its primitive cell. On its own mesh of k-points, that structure's gap is zero in r²SCAN.", "No lower state came from starting with parallel spins."]}, "run_times": {"relaxation_and_ground_state": ["The learned potential PET-MAD, first guess at the structure, which DFT may not use (3 atoms): 12 s on 4 vCPUs (AMD EPYC).", "r²SCAN single point, 4 runs (3 atoms): from 6 s (200 k-points, spin-polarised) to 8 s (800 k-points, spin-polarised, light settings) on 4 vCPUs (AMD EPYC), summing to 28 s.", "r²SCAN relaxation (3 atoms, 864 k-points, 6 steps): 8 s on 4 vCPUs (AMD EPYC).", "r²SCAN relaxation (3 atoms, 4,608 k-points, 6 steps): 10 s on 16 vCPUs (AMD EPYC).", "r²SCAN single point with band energies (3 atoms, 864 k-points, bands at 348 k-points): 9 s on 4 vCPUs (AMD EPYC).", "Together these used 6.5 vCPU-minutes."]}}